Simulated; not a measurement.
{"formula": "BaZnF4", "space_group": "I4_1/a", "property": "refractive index and optical absorption", "method": {"name": "r²SCAN by independent particles, moved to HSE06's gap, without excitons, local fields, phonons or spin–orbit coupling", "program": "dft", "known_error": "In our tests on 54 crystals with direct gaps over 1.2 eV, it missed the refractive index measured below the gap by 3% on average, while Abbe numbers were about a quarter too high, and absorption near the edge was often only half the measured."}, "notes": ["The onsets rest on HSE06's gap, which is too narrow in such halides, and leave out excitons, which lower a real edge and so take back part of that error. In our tests on five, that gap lay from 1.5 eV under the measured edge of absorption to 0.3 above it.", "The remaining notes are on the crystal's structure and ground state.", "The gap of a halide in r²SCAN is typically 25 to 35% too narrow, by our tests."], "caution": "The crystal's structure or ground state is in some doubt; see the notes after the results.", "values": {"refractive_index_at_long_wavelengths": 1.47, "electronic_permittivity": 2.18, "refractive_index_at_589_nm": 1.48, "birefringence_at_long_wavelengths": 0.001, "birefringence_at_589_nm": 0.001, "abbe_number": 89, "onset_of_direct_absorption_at_1_per_μm_eV": 7.63, "onset_above_band_gap_eV": 0.09, "onset_of_direct_absorption_at_10_per_μm_eV": 8.59, "direct_absorption_at_589_nm_per_μm": 0, "efficiency_of_an_ideal_solar_cell_0.5_μm_thick_by_direct_absorption_percent": 0.0}, "measured": ["Measured on BaZnF4 (Cmc21): refractive index 1.499 (at 1060 nm, least principal value).", "Measured on BaZnF4 (Cmc21): refractive index 1.5214 (at 589 nm, greatest principal value).", "Measured on BaZnF4 (Cmc21): refractive index 1.49 (at 1060 nm, least principal value)."], "structure": {"origin_choice": 2, "cell": {"a": 5.644, "c": 12.528}, "sites": [["Ba", "4a", 0, 0.25, 0.125], ["Zn", "4b", 0, 0.25, 0.625], ["F", "16f", 0.1439, -0.0006, 0.2945]], "relaxed_in": "r²SCAN", "starting_structure": "a calculated one from the Alexandria database"}, "ground_state": {"method": "r²SCAN", "program": "dft", "energy_above_hull_meV_per_atom": 47, "magnetic_order": "none"}, "notes_on_the_results": {"notes": ["Every transition is moved up by 1.66 eV, which makes the least direct gap 7.54 eV, as in HSE06. That is also its band gap.", "The transition across r²SCAN's least direct gap, at Γ, is allowed: its Kane energy 2|p|²/m is 1.09 eV, as a mean over polarisations (0.00 across c and 3.3 along c). That is summed over the 2 transitions within about 0.03 eV of the lowest.", "Some polarisation reaches 1 per μm at 7.55 eV, and at 7.75 eV all of them do, a spread of 0.20 eV. By axis, it is first reached at 7.75 eV across c and 7.55 eV along c.", "Up to 15 eV, the mean ε₂, smoothed by 0.1 eV, has peaks of 1.1 at 9.9 eV and 2.8 at 12.6 eV.", "The remaining notes are on the crystal's structure and ground state.", "Another structure of this formula, a measured one (COD 2104455) in space group Cmc2_1, lies 45 meV per atom below the crystal."]}, "run_times": {"this_property": ["HSE06 single point with band energies (12 atoms, 32 k-points, bands at 2 k-points): 13 s on 16 vCPUs (AMD EPYC).", "r²SCAN single point with independent-particle optics (12 atoms, 75 k-points, 104 bands, k·p interpolation between the k-points): 40 s on 4 vCPUs (AMD EPYC).", "r²SCAN single point with independent-particle optics (12 atoms, 75 k-points, 1 k-point for the optics, 38 empty bands): 10 s on 4 vCPUs (AMD EPYC).", "Together these used 6.8 vCPU-minutes."]}}